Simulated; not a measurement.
{"formula": "Sr7Mn4O12", "space_group": "P2_1/c", "property": "refractive index and optical absorption", "method": {"name": "r²SCAN+U by independent particles, moved to HSE06's gap, without excitons, local fields, phonons or spin–orbit coupling", "program": "dft", "known_error": "We have no test on magnets, and in our tests on 54 other crystals with direct gaps over 1.2 eV, it missed the refractive index measured below the gap by 3% on average."}, "notes": ["In a magnet one shift for all transitions is crude, and those within an ion's own shell, which colour many such crystals, are missing.", "The onsets share the error of HSE06's gap. In our tests on 44 magnetic insulators of 3d metals, HSE06 missed the measured gap, mostly an edge of absorption, by 0.7 eV on average, and was usually too wide.", "Coordinates of k are in the reciprocal axes of the conventional cell.", "The remaining notes are on the crystal's structure and ground state.", "In our tests on oxides, the gap in r²SCAN with a U missed measured ones by 0.5 eV on average, and was about as often too wide as too narrow.", "r²SCAN+U can choose the wrong magnetic order, or give one to a crystal that really has none."], "values": {"refractive_index_at_long_wavelengths": 2.06, "electronic_permittivity": 4.23, "refractive_index_at_589_nm": 2.15, "refractive_index_at_589_nm_by_polarisation": {"at 28° from a": 2.12, "along b": 2.13, "at 24° from c": 2.21}, "birefringence_at_long_wavelengths": 0.071, "birefringence_at_589_nm": 0.094, "abbe_number": 13, "onset_of_direct_absorption_at_1_per_μm_eV": 3.09, "onset_above_band_gap_eV": 0.28, "onset_of_direct_absorption_at_10_per_μm_eV": 3.36, "direct_absorption_at_589_nm_per_μm": 0, "efficiency_of_an_ideal_solar_cell_0.5_μm_thick_by_direct_absorption_percent": 3.8}, "structure": {"cell": {"a": 6.957, "b": 9.649, "c": 10.038, "beta": 93.45}, "sites": [["Sr", "2a", 0, 0, 0], ["Sr", "4e", 0.1646, 0.1498, 0.2894], ["Sr", "4e", 0.3529, 0.0105, 0.6713], ["Sr", "4e", 0.5008, 0.6824, 0.4686], ["Mn", "4e", 0.07, 0.6581, 0.9344], ["Mn", "4e", 0.2631, 0.6753, 0.727], ["O", "4e", 0.0038, 0.6023, 0.738], ["O", "4e", 0.1723, 0.2293, 0.5299], ["O", "4e", 0.1792, 0.6664, 0.3295], ["O", "4e", 0.3245, 0.5772, 0.9272], ["O", "4e", 0.3362, 0.5223, 0.6239], ["O", "4e", 0.4925, 0.2429, 0.2875]], "relaxed_in": "r²SCAN+U (U = 1.7 eV on Mn)", "starting_structure": "a measured one from the Crystallography Open Database"}, "ground_state": {"method": "r²SCAN+U", "program": "dft", "energy_above_hull_meV_per_atom": 31, "magnetic_order": "antiferromagnetic"}, "notes_on_the_results": {"notes": ["Every transition is moved up by 0.61 eV, which makes the least direct gap 2.90 eV, as in HSE06. The band gap in HSE06 is 2.81 eV, and without phonons nothing is absorbed between the two.", "The transition across r²SCAN+U's least direct gap, at the zone-boundary point k = (0, 0.5, 0), is weak: its Kane energy 2|p|²/m is 0.01 eV, as a mean over polarisations. The first transition at that point whose mean Kane energy is 1 eV or more lies 2.56 eV higher.", "Some polarisation reaches 1 per μm at 3.01 eV, and at 3.14 eV all of them do, a spread of 0.13 eV. The first polarisation lies along b and the last at 28° from a, 90° apart. In between, the strongest absorption falls back to 0.94 per μm, at 3.06 eV.", "Up to 10 eV, the mean ε₂, smoothed, has peaks of 3.0 at 3.5 eV, 4.1 at 6.4 eV and 3.7 at 9.1 eV.", "Sunlight (AM1.5G) offers 3.0 mA/cm² above the band gap of 2.81 eV, of which a film 500 nm thick on a mirror, with no reflection at its front, absorbs 1.6 by direct transitions. With only the radiative loss of a perfect absorber with that gap, a film's efficiency would be 3.8%."]}, "run_times": {"this_property": ["HSE06 single point with band energies (46 atoms, 12 k-points, bands at 7 k-points, spin-polarised): 5.2 min on 32 vCPUs (AMD EPYC).", "r²SCAN+U single point with independent-particle optics, 2 runs (46 atoms, 60 k-points, spin-polarised): 6.8 min (1 k-point for the optics, 176 empty bands) and 99 min (251 empty bands) on 16 vCPUs (AMD EPYC).", "Together these used 31 vCPU-hours."]}}